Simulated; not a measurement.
{"formula": "HfO2", "space_group": "Pca2_1", "property": "point defect", "of": {"defect": "F on O's site", "site": ["O", "4a", 0.133, 0.43, 0.3602]}, "method": {"name": "HSE06 supercell at one k-point, with the atoms relaxed from where r²SCAN left them after a search in PBEsol, and corrected for its size, with r²SCAN's changes of energy in a larger supercell of 192 atoms", "program": "VASP 6.6.1, with our DFT code for the band gap and the permittivities, and pydefect 0.10.1 for the correction", "known_error": "Twenty donors' levels were 0.13 eV from measured ones on average, but the eight deeper than 0.1 eV were 0.3 off and the worst 1.2; those tests had no larger supercell and no relaxation in the hybrid."}, "notes": ["Only the nearest neighbours are listed, so longer bonds may be left out. An element's sites are numbered in the order in which the structure lists them.", "The remaining notes are on the crystal's structure and ground state.", "The gap in r²SCAN is typically 20 to 30% too narrow, by our tests."], "caution": "Some of these results are doubtful; see the notes after them.", "structure": {"cell": {"a": 5.247, "b": 5.031, "c": 5.06}, "sites": [["Hf", "4a", 0.0325, 0.233, 0], ["O", "4a", 0.133, 0.43, 0.3602], ["O", "4a", 0.2321, 0.9611, 0.7499]], "relaxed_in": "r²SCAN", "starting_structure": "a calculated one from the Materials Project"}, "values": {"host_band_gap_eV": 6.08, "stable_charges": [1, -1], "further_charges_may_be_stable": true, "transition_levels": [{"charges": "+1/-1", "above_valence_band_eV": 5.52, "below_conduction_band_eV": 0.56}]}, "ground_state": {"method": "r²SCAN", "program": "our DFT code", "energy_above_hull_meV_per_atom": 20, "magnetic_order": "none"}, "notes_on_the_results": {"notes": ["Charges from +1 to −1 were calculated, in a supercell of 96 atoms whose images lie 10.5 Å apart. There, at one mean-value k-point, away from Γ, VASP relaxed 27 defect structures with PBEsol, and then, with r²SCAN, the best at each charge that the defect held. A relaxation stops, often at its first step in the second functional, once it is predicted to gain under 4 meV more in the first or 8 meV in the second, and that gain is counted. One that runs out of steps may have up to 50 meV left. The size correction (after Kumagai and Oba) uses a static permittivity of 19 to 24 by axis. Each of two sites of O had its own search through the charges. The numbers here are for the site O1, on which the defect costs least in r²SCAN, to within 0.05 eV, at a charge of 0.", "VASP then relaxed the perfect cell and four of the defect's structures in HSE06, on the same lattice. The perfect cell's atoms moved by up to 0.01 Å, which gained 0.02 eV, and the defect's structures were given the same moves beforehand. The valence-band top is the perfect cell's highest level, moved by r²SCAN's step from its k-point to the true top, and the gap of 6.1 eV is HSE06's by our DFT code. These values leave out spin–orbit coupling, which narrows the ground state's gap by 0.05 eV.", "With r²SCAN, VASP also relaxed the states that are stable or nearly so in a larger supercell, of 192 atoms whose images lie 14.3 Å apart, and corrected them likewise. That changed their energies by 0.00 eV at +1, 0.00 eV at 0 and +0.01 eV at −1. HSE06 wasn't run in that cell, and its energies at those charges are given the same changes.", "As the Fermi level rises through the gap, the defect's charge goes from +1 to −1. (+1/−1) lies 5.52 eV above the valence-band top and 0.56 eV below the conduction-band bottom. It takes more than one electron at once, but there the charge 0 lies 0.05 eV higher, so near that a negative U isn't shown.", "Counting from the valence-band top, the study from r²SCAN's energies, in the same gap, has (+1/0) at 5.41 eV; (0/−1) unsettled at 5.44 eV. That study's energy at a charge of 0 isn't plain r²SCAN's, whose self-interaction tends to spread a carrier. The trapped electron's energy is taken from its orbital, as calculated in the same structure without that carrier.", "At a charge of +1, it has 3 Hf at 2.14 to 2.30 Å and 1 O at 2.48 Å, where O had 3 Hf at 2.03 to 2.14 Å and 1 O at 2.52 Å. At a charge of −1, it has 3 Hf at 2.13 to 2.43 Å and 3 O at 2.44 to 2.55 Å, where O had 3 Hf at 2.03 to 2.14 Å and 1 O at 2.71 Å, and lies 0.6 Å off the site.", "The defect's own relaxation in HSE06 gained 0.00 eV at +1, 0.02 eV at 0 and 0.02 eV at −1. With self-interaction taken out, the study in r²SCAN traps an electron 0.68 eV from the conduction-band bottom, at a charge of 0. Methods can differ by half an eV or more on such a carrier, even on one structure.", "The following capture's numbers are only for information, and aren't settled, since one of its two states isn't counted as stable. At a charge of −1 the defect can capture a hole from the valence-band top, which frees 5.48 eV. The atoms then move, by 6.8 amu^½ Å in mass-weighted distance, and give 1.19 eV to phonons, so the emission peaks at 4.29 eV. Of that relaxation, 0.30 eV is the correction for the cell's size, mostly for the ions' polarisation beyond it. The motion and its forces are only those within the cell. By the forces that set off that motion, the phonons' mean energy is 50 meV, and so the Huang–Rhys factor is 24. That makes the band 0.57 eV wide at half its height in the cold, and 0.66 eV at 300 K. The two states' parabolas cross 3.9 eV up, which is the classical barrier to capture without light. Any error in HSE06's gap passes into these energies. This capture is at the level (0/−1), 5.48 eV above the valence-band top and 0.61 eV below the conduction-band bottom. That isn't among the levels above, since the state at a charge of 0 misses being stable by 0.05 eV where it comes nearest. In that state, with one unpaired electron and 69% of the atoms' spin on two Hf, it has 3 Hf at 2.19 to 2.29 Å and 2 O at 2.49 to 2.58 Å, where O had 3 Hf at 2.03 to 2.14 Å and 2 O at 2.52 to 2.71 Å.", "The levels on the other site are only for information, and are from r²SCAN's energies in the first supercell, counted from HSE06's valence-band top. On O2 it costs 0.40 eV more in mid-gap, and has (+1/−1) at 5.27 eV.", "HSE06 often makes so wide a gap too narrow, by a few tenths of an eV or, in the widest, by over 2 eV, so levels may lie further from one edge or both than is given, and one just inside the true gap may be missed.", "The remaining notes are on the crystal's structure and ground state.", "The crystal lies 20 meV per atom above another structure of this formula, a measured one (COD 1528988) in space group P2_1/c."]}, "run_times": {"this_property": ["Our DFT code, r²SCAN single point (12 atoms, 96 k-points): 13 s on 4 vCPUs (AMD EPYC).", "Our DFT code, HSE06 single point with band energies (12 atoms, 36 k-points, bands at 10 k-points): 60 s on 16 vCPUs (AMD EPYC).", "Our DFT code, r²SCAN single point with band energies (12 atoms, 128 k-points, bands at 4 k-points): 17 s on 4 vCPUs (AMD EPYC).", "Our DFT code, r²SCAN DFPT Γ-point phonons, permittivity and Born charges with their ground state (12 atoms, 96 k-points, further k-points of its own for the field's response): 32 s on 16 vCPUs (AMD EPYC).", "pydefect, finite-size charge corrections, 39 runs: 2 to 4 s each on 4 vCPUs, summing to 92 s.", "Its runs, timed or not, include those on the perfect crystal, and the semilocal search for the defect's structures."]}}